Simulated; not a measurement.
{"reaction": "BiPh3 + HF → BiPh2F + C6H6", "what": "Exchange of Ph in triphenylbismuth with HF, in the gas", "ligands": {"Ph": "phenyl"}, "about": "Each species is calculated as one uncharged molecule in vacuum, in its lowest form found, whatever its form in a real solid, liquid or vapour. Molecules are chosen to fill series, and some have never been made.", "series": ["Exchange of X in BiX3 with HF, in the gas", "Exchange of Ph in BiPh3 with a co-reactant, in the gas"], "method": {"program": "The DFT code, in Gaussian basis sets, with all electrons and scalar relativity (X2C).", "structures": "Shapes, conformers and spins were searched with the learned potential OrbMol-v2. The lowest few of each spin were then relaxed in PBE0-D3(BJ), which also gave the harmonic vibrations. That used x2c-TZVPPall on C and H, and the energies' basis on other atoms.", "energies": "Single points on those structures, each with a search for lower electronic states, in x2c-TZVPPall (quadruple zeta from K on) with added diffuse functions, and with no counterpoise correction. Open shells are unrestricted, and so is a singlet where that lowers it. Each species has the spin that is lowest in ωB97M-V, which is the main method. ωB97M(2) is a double hybrid.", "CCSD(T)": "On restricted Hartree–Fock orbitals, in x2c-TZVPPall, plus MP2's change on going to x2c-QZVPPall with added diffuse functions. Hf to Hg instead have cc-pwCVTZ-PP and cc-pwCVQZ-PP, with core potentials. The valence is correlated, with any shells just under it, and the rest is frozen. It isn't extrapolated to a complete basis.", "thermal_terms": "An ideal gas at 1 bar, of rigid rotors with PBE0-D3(BJ)'s unscaled harmonic vibrations. The entropy of modes under about 100 cm⁻¹ is damped by Grimme's formula. Only one conformer counts, so entropies and free energies of floppy molecules are rough. All the methods share these terms, and the spin–orbit shift.", "charges_and_bond_orders": "Intrinsic charges and spin populations come from the DFT code's own form of intrinsic atomic orbitals, and bond orders are Wiberg–Mayer indices in similar orbitals.", "spin_orbit_coupling": "Its shift is that of self-consistent two-component PBE0, in a triple-zeta basis with spin–orbit core potentials on heavy atoms. A light degenerate radical has its first-order lowering instead, and a free F, Cl or Br atom has its hydride's shift plus that lowering (an atom's from the DFT code's built-in PBE atom)."}, "check_against_measurements": "This reaction counts as unchecked, as the check had too few cases like it. On 30 measured exchange enthalpies (nearly all the mean, per ligand, of replacing all of a centre's halides, methyls or hydrides with HF or water), ωB97M-V is off by a mean of 5 kJ/mol (11%), and passes the marks that were set beforehand.", "check_of_the_search": "Of 139 random reactions that were searched again, with 2.5 times the effort and other random starts, 0 of 263 species and 2 of 32 saddles came out over 4 kJ/mol lower. The largest fall in a barrier was 41 kJ/mol (13%). The reaction enthalpies moved by a mean of 0.1 kJ/mol (0.04%). That leaves out 1 whose repeat hadn't ended.", "products_less_reactants": {"enthalpy_at_298_K_kJ_per_mol": {"ωB97M-V": -66.6, "PBE0-D3(BJ)": -58.3, "r²SCAN-D4": -74.6, "ωB97M(2)": -58.3, "CCSD(T)": -48.4}, "agreement": "The 5 values agree on its sign. They span 26 kJ/mol, or 39% of ωB97M-V's.", "its_parts_kJ_per_mol": {"ωB97M-V electronic energy": -70.2, "spin–orbit shift": 1.5, "PBE0-D3(BJ) zero-point energy": 7.5, "heating to 298 K": -5.4}, "PBE0-D3(BJ)_entropy_at_298_K_J_per_mol_K": 31, "ωB97M-V_Gibbs_energy_at_1_bar_kJ_per_mol": {"298 K": -76, "500 K": -83, "700 K": -91}, "D3(BJ)_dispersion's_part_of_PBE0's_value_kJ_per_mol": 19.2}, "barrier": {"path": "One step, in the reactant's spin, in which one molecule of the co-reactant binds to the centre, and passes a hydrogen to the leaving ligand's donor atom. No other mechanism was searched, and one may be faster. Any complex of the two reactants isn't calculated here. Where a Lewis acid meets a base such as NH3 or H2O, the barrier from their complex can be higher by 100 kJ/mol or more.", "search": "It's the lowest found in 32 tries with the learned potential OrbMol-v2, refined in PBE0-D3(BJ). Only the potential's own saddle, which lies close by, was followed downhill to both sides.", "check_against_measurements": "This kind of step is unchecked, as the check had no such case. A check on 9 measured activation energies (of β-hydride elimination from alkyls of B, Al and Ga, and of the decay of SiH4, Si2H6 and GeH4) missed its marks, as only 5 gave a saddle in PBE0. With ωB97M-V added for such saddles, 9 of the same cases give one, and ωB97M-V is off by a mean of 10 kJ/mol (6.3%), and most on Si2H6, whose saddle lies under its products. Its changes between like molecules are 83% off, and too few are clear for a verdict.", "from_the_separate_reactants_to_the_saddle_without_tunnelling": {"enthalpy_at_298_K_kJ_per_mol": {"ωB97M-V": 70.2, "PBE0-D3(BJ)": 63.2, "r²SCAN-D4": 47.1, "ωB97M(2)": 75.9, "CCSD(T)": 84.5}, "agreement": "The 5 values agree on its sign. They span 37 kJ/mol, or 53% of ωB97M-V's.", "its_parts_kJ_per_mol": {"ωB97M-V electronic energy": 79.0, "spin–orbit shift": -1.6, "PBE0-D3(BJ) zero-point energy": -2.2, "heating to 298 K": -5.0}, "PBE0-D3(BJ)_entropy_at_298_K_J_per_mol_K": -143, "ωB97M-V_Gibbs_energy_at_1_bar_kJ_per_mol": {"298 K": 113, "500 K": 143, "700 K": 173}, "D3(BJ)_dispersion's_part_of_PBE0's_value_kJ_per_mol": -10.6}, "saddle_in_PBE0-D3(BJ)": {"imaginary_wavenumber_cm⁻¹": 649, "breaking": [{"bond": "F–H", "length_Å": 1.292, "order": 0.26}, {"bond": "Bi–C", "length_Å": 2.478, "order": 0.4}], "forming": [{"bond": "C–H", "length_Å": 1.258, "order": 0.55}, {"bond": "Bi–F", "length_Å": 2.538, "order": 0.15}], "moving_hydrogen's_intrinsic_charge_e": 0.31, "centre's_intrinsic_charge_e": 1.0, "atoms_Å": "Bi 0.000 0.000 0.000; C 2.824 1.099 -0.916; C 3.729 1.975 -1.498; C 3.300 3.210 -1.961; C 1.962 3.564 -1.853; C 1.049 2.687 -1.283; C 1.482 1.454 -0.802; H 3.174 0.142 -0.546; H 4.772 1.693 -1.585; H 4.008 3.896 -2.410; H 1.625 4.526 -2.219; H 0.001 2.951 -1.203; C 0.391 2.183 2.429; C 0.762 2.175 3.761; C 0.119 1.321 4.649; C -0.913 0.498 4.216; C -1.292 0.521 2.886; C -0.643 1.359 1.970; H 0.900 2.834 1.726; H 1.558 2.821 4.112; H 0.423 1.299 5.689; H -1.415 -0.157 4.918; H -2.104 -0.114 2.547; C 1.293 -2.412 1.527; C 2.121 -3.159 2.356; C 3.157 -2.537 3.034; C 3.364 -1.173 2.878; C 2.536 -0.434 2.047; C 1.491 -1.044 1.358; H 0.480 -2.917 1.011; H 1.954 -4.223 2.473; H 3.804 -3.114 3.685; H 4.173 -0.684 3.409; H 2.712 0.630 1.937; F -1.662 1.896 -0.289; H -1.232 1.708 0.914"}}, "rates": {"method": "Transition-state theory for this one path, with no tunnelling or recrossing, for a free precursor molecule in 100 Pa of the co-reactant. It's capped where the step or its reverse would outrun the collisions of hard spheres 5 Å across. Where the two bind by over about 90 kJ/mol, most of the precursor can be held as their complex, and reacts more slowly than this. It's the forward rate alone, in the high-pressure limit, so a small molecule at a reactor's pressure can be far slower, and a surface far faster. The rates aren't checked against measurements, and an error of 10 kJ/mol changes one 8-fold at 300 °C. The methods share their entropies, whose error can be tenfold too, and isn't in the spread.", "200 °C": {"log10_of_the_rate_per_s": {"ωB97M-V": -5.3, "PBE0-D3(BJ)": -4.6, "r²SCAN-D4": -2.8, "ωB97M(2)": -6.0, "CCSD(T)": -6.9}, "spread_across_methods_in_powers_of_ten": 4.1, "in_ωB97M-V": {"set_by": "the saddle", "ΔH_kJ_per_mol": 69, "log10_of_the_prefactor_of_exp(−ΔH/RT)_per_s": 2.3}}, "300 °C": {"log10_of_the_rate_per_s": {"ωB97M-V": -3.9, "PBE0-D3(BJ)": -3.3, "r²SCAN-D4": -1.8, "ωB97M(2)": -4.5, "CCSD(T)": -5.2}, "spread_across_methods_in_powers_of_ten": 3.4, "in_ωB97M-V": {"set_by": "the saddle", "ΔH_kJ_per_mol": 69, "log10_of_the_prefactor_of_exp(−ΔH/RT)_per_s": 2.4}}, "400 °C": {"log10_of_the_rate_per_s": {"ωB97M-V": -3.0, "PBE0-D3(BJ)": -2.4, "r²SCAN-D4": -1.2, "ωB97M(2)": -3.4, "CCSD(T)": -4.1}, "spread_across_methods_in_powers_of_ten": 2.9, "in_ωB97M-V": {"set_by": "the saddle", "ΔH_kJ_per_mol": 69, "log10_of_the_prefactor_of_exp(−ΔH/RT)_per_s": 2.4}}}, "species": [{"species": "BiPh3", "name": "triphenylbismuth", "formula": "C18H15Bi", "spin": "singlet", "starts_relaxed": {"by the learned potential": 32, "by DFT, until clearly higher": 1}, "in_PBE0-D3(BJ)": {"bonds_to_the_centre": [{"ligand": "Ph", "count": 3, "distances_Å": {"Bi–C": 2.24}, "bond_order": 0.9, "relaxed_force_constant_N_per_m": 192, "ligand's_intrinsic_charge_e": -0.24}], "angles_degrees": {"C–Bi–C": [94]}, "centre's_charge_e": {"intrinsic": 0.71, "Bader": 1.02}, "dipole_moment_D": 0.25, "highest_filled_level_eV": -6.63, "orbital_gap_eV": 5.98, "zero_point_energy_kJ_per_mol": 712.1, "entropy_at_298_K_J_per_mol_K": 558, "strongest_harmonic_infrared_bands_[cm⁻¹,km/mol]": [[721, 92], [750, 88], [1470, 31], [3197, 49], [3209, 87]], "atoms_Å": "Bi 0.000 0.000 0.000; C 2.870 1.130 -0.875; C 3.764 1.978 -1.514; C 3.296 3.015 -2.308; C 1.931 3.201 -2.465; C 1.038 2.349 -1.828; C 1.500 1.311 -1.024; H 3.248 0.325 -0.254; H 4.830 1.829 -1.389; H 3.995 3.677 -2.805; H 1.559 4.008 -3.085; H -0.028 2.509 -1.962; C 0.739 2.368 2.031; C 0.666 3.110 3.202; C -0.225 2.751 4.203; C -1.047 1.647 4.029; C -0.976 0.907 2.856; C -0.080 1.259 1.850; H 1.442 2.656 1.258; H 1.310 3.972 3.333; H -0.280 3.330 5.116; H -1.745 1.361 4.807; H -1.627 0.047 2.737; C 1.930 -2.489 0.054; C 2.897 -3.372 0.514; C 3.484 -3.172 1.755; C 3.101 -2.088 2.531; C 2.136 -1.203 2.068; C 1.545 -1.396 0.825; H 1.482 -2.661 -0.920; H 3.191 -4.218 -0.096; H 4.238 -3.861 2.117; H 3.556 -1.928 3.502; H 1.849 -0.356 2.682"}}, {"species": "HF", "name": "hydrogen fluoride", "formula": "HF", "smiles": "F", "spin": "singlet"}, {"species": "BiPh2F", "name": "fluorodiphenylbismuth", "formula": "C12H10BiF", "spin": "singlet", "starts_relaxed": {"by the learned potential": 32, "by DFT, until clearly higher": 3}, "in_PBE0-D3(BJ)": {"bonds_to_the_centre": [{"ligand": "Ph", "count": 2, "distances_Å": {"Bi–C": 2.228}, "bond_order": 0.89, "relaxed_force_constant_N_per_m": 196, "ligand's_intrinsic_charge_e": -0.22}, {"ligand": "F", "count": 1, "distances_Å": {"Bi–F": 2.032}, "bond_order": 0.58, "relaxed_force_constant_N_per_m": 291, "ligand's_intrinsic_charge_e": -0.62}], "angles_degrees": {"C–Bi–C": [94], "C–Bi–F": [92, 95]}, "centre's_charge_e": {"intrinsic": 1.08, "Bader": 1.36}, "dipole_moment_D": 3.06, "highest_filled_level_eV": -7.1, "orbital_gap_eV": 5.56, "zero_point_energy_kJ_per_mol": 479.2, "entropy_at_298_K_J_per_mol_K": 495, "strongest_harmonic_infrared_bands_[cm⁻¹,km/mol]": [[534, 76], [720, 67], [750, 67], [3200, 30], [3211, 50]], "atoms_Å": "Bi 0.000 0.000 0.000; C 2.024 0.178 2.391; C 2.762 -0.217 3.498; C 2.634 -1.508 3.987; C 1.770 -2.402 3.370; C 1.035 -2.009 2.262; C 1.155 -0.714 1.767; H 2.131 1.193 2.021; H 3.434 0.483 3.979; H 3.208 -1.819 4.852; H 1.670 -3.411 3.753; H 0.366 -2.715 1.783; C 0.278 -2.816 -1.424; C -0.084 -4.098 -1.813; C -1.313 -4.616 -1.430; C -2.176 -3.852 -0.658; C -1.815 -2.570 -0.266; C -0.584 -2.049 -0.647; H 1.246 -2.428 -1.730; H 0.593 -4.692 -2.416; H -1.597 -5.616 -1.733; H -3.136 -4.256 -0.358; H -2.486 -1.974 0.342; F -1.746 0.244 1.010"}}, {"species": "C6H6", "name": "benzene", "formula": "C6H6", "smiles": "c1ccccc1", "spin": "singlet"}], "run_times": ["search over shapes, conformers and spins, with the learned potential OrbMol-v2, 4 runs (2 to 34 atoms): 10 to 240 s each on 4 vCPUs (AMD EPYC).", "PBE0-D3(BJ) relaxations and vibrations, in the DFT code, 2 runs (24 to 34 atoms): 416 to 708 s each on 16 vCPUs (AMD EPYC).", "single points in four functionals, with PBE0's charges and bond orders, in the DFT code, 3 runs (24 to 36 atoms): 145 to 403 s each on 16 vCPUs (AMD EPYC).", "PBE0-D3(BJ) relaxations and vibrations, in the DFT code, 2 runs (2 to 12 atoms): 4 to 37 s each on 4 vCPUs (AMD EPYC).", "single points in four functionals, with PBE0's charges and bond orders, in the DFT code, 2 runs (2 to 12 atoms): 9 to 59 s each on 4 vCPUs (AMD EPYC).", "PBE0 single points without and with spin–orbit coupling, in the DFT code, 2 runs (34 to 36 atoms): 32 to 42 s each on 16 vCPUs (AMD EPYC).", "CCSD(T) in a triple-zeta basis, and MP2 in a quadruple-zeta one, in the DFT code, 3 runs (24 to 36 atoms): 49 to 233 s each on one H200.", "PBE0 single points without and with spin–orbit coupling, in the DFT code, 2 runs (2 to 12 atoms): 3 to 6 s each on 4 vCPUs (AMD EPYC).", "CCSD(T) in a triple-zeta basis, and MP2 in a quadruple-zeta one, in the DFT code (2 atoms): 3 s on 4 vCPUs (AMD EPYC).", "PBE0 single points without and with spin–orbit coupling, in the DFT code (24 atoms): 32 s on 8 vCPUs (AMD EPYC).", "CCSD(T) in a triple-zeta basis, and MP2 in a quadruple-zeta one, in the DFT code (12 atoms): 21 s on 16 vCPUs (AMD EPYC).", "search for the saddle point, with the learned potential OrbMol-v2 (36 atoms): 997 s on 4 vCPUs (AMD EPYC).", "PBE0-D3(BJ) saddle search and vibrations, in the DFT code (36 atoms): 575 s on 16 vCPUs (AMD EPYC)."]}